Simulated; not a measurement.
{"formula": "CuInZrTe2S", "space_group": "Cmcm", "property": "Bader charges", "method": {"name": "r²SCAN, with Bader's analysis of the density", "program": "our DFT code", "known_error": "In our tests on over 100 crystals, our DFT code's and VASP's mean charges of an element differed by 0.01 e in the median, and by about 0.3 e at most, in perchlorates, where our DFT code's match a calculation with all the electrons."}, "notes": ["A Bader charge is not an oxidation state: in a salt it's usually smaller, and in an alloy it also counts how the atoms share the space.", "Our own script averages the atoms' charges, and gives any maximum of the density on a bond between two like atoms of a non-metal or metalloid to those atoms.", "The values leave out spin–orbit coupling.", "The remaining notes are on the crystal's structure and ground state.", "r²SCAN puts Cu's and Ag's filled d levels too high, so such a compound's gap is typically 0.6 to 1.1 eV too narrow, and can close."], "structure": {"cell": {"a": 3.958, "b": 15.061, "c": 10.078}, "sites": [["Cu", "4c", 0, 0.4739, 0.25], ["In", "4c", 0, 0.7184, 0.25], ["Zr", "4a", 0, 0, 0], ["Te", "8f", 0, 0.3625, 0.054], ["S", "4c", 0, 0.0551, 0.25]], "relaxed_in": "r²SCAN", "starting_structure": "a calculated one from the Open Quantum Materials Database"}, "values": {"mean_charges_e": {"Cu": 0.29, "In": 0.67, "Zr": 1.86, "Te": -0.84, "S": -1.14}, "mean_basin_volumes_Å3": {"Cu": 13.8, "In": 26.3, "Zr": 14.3, "Te": 36.0, "S": 23.8}}, "ground_state": {"method": "r²SCAN", "program": "our DFT code", "energy_above_hull_meV_per_atom": 96, "magnetic_order": "none"}, "run_times": {"this_property": ["Our DFT code, r²SCAN single point with Bader charges (12 atoms, 320 k-points): 17 s on 16 vCPUs (AMD EPYC)."]}}